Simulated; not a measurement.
{"film": "amorphous In–Zn oxide (In:Zn = 1:1)", "defect": "an oxygen vacancy", "method": "Plane-wave PAW DFT in VASP 6.6.1, with the potentials In_d, Ga_d_GW, Zn, O and H, at 450 eV, in a periodic amorphous cell of about 72 metal atoms, made self-consistent at the one k-point (¼, ¼, ¼). Each run begins with a rough one in PBEsol, which in a charged cell gives a BRMIX warning, as it starts from neutral atoms. Every run is a single point at a structure that r²SCAN relaxed in our DFT code, in a cell that a learned potential had quenched. A defect's structure is a minimum from a search about one site. It needn't be the lowest there, nor its charge the stable one. The cell has one defect for about 100 O, and a uniform background cancels any charge. Its O are matched to the perfect film's by the least movement, which also names any vacant site, and a distance from the defect is from the nearest of that site and its H. r²SCAN and LAK are meta-GGAs, and HSE06 is a screened hybrid. A hyperfine coupling, as ESR or ENDOR sees it, is between the cell's one unpaired electron and a nucleus, with the atoms at rest, scalar relativity and no spin–orbit coupling. It has an isotropic (Fermi contact) part and a dipolar one, and its principal values include both. The core's polarisation is included for O, and left out for the metals. The nuclear g-factors are 5.586 for ¹H, −0.758 for ¹⁷O, 1.231 for ¹¹⁵In, 1.344 for ⁶⁹Ga and 0.350 for ⁶⁷Zn, from PySCF's table. An atom's spin is that within its own sphere, so the atoms' spins add up to less than one, and H's small sphere holds only about 37% of a neutral H atom's. The spread is the share of the atoms over which the spin lies, by the participation ratio of their spins' sizes. The pattern's standard deviation is that in field of all the ESR lines together, resolved splittings included, from the couplings of all the cell's In, Ga and H, taken as those isotopes, over all directions, at a g of 2 and in a much greater field. It isn't one line's width, and where one nucleus gives most of it, ESR may see separate lines. In, Ga and Zn count as bonded to O within 2.65, 2.35 and 2.5 Å, and to H within 2.45, 2.2 and 2.25, and H to O within 1.3.", "film's_making": "The film is modelled by 7 cubic, periodic and stoichiometric cells of 162 atoms, with no surface and no hydrogen of their own. A learned potential cooled each from a melt, at 10 K/ps from 1,900 to 700 K, at no pressure. 5 more of this film's cells were dropped for beginning to crystallise. r²SCAN relaxed the cells to zero pressure, though a cube keeps a shear stress of about 1 GPa, and aged them: it put a vacancy (neutral, and +2) or a proton at each O, or a hydride beside each metal atom, relaxed, undid that and relaxed again, and kept any form that was over 0.04 eV lower with no O–O or metal–metal bond. A wider search can still find lower ones. A sputtered or ALD film isn't made so, and its structure may differ.", "known_errors": "Such a form is almost never the stable one, and many sites have none. Of about 2,100, 99% lay over the mean of the two neighbouring charges in HSE06, and a neutral H atom by 1.7 to 3.2 eV. In eight small radicals in r²SCAN, each element's largest principal values were on average within 3% of those of PySCF with all electrons. In another, whose spin lies in a p orbital of O, r²SCAN's isotropic part there was 50% too large, and HSE06's 4%. At a Zn with spin in its d shell, the core's term that is left out can exceed the isotropic coupling. In six defects' cells in r²SCAN, four k-points moved the largest isotropic coupling by at most 3%, though in three the gap closed, so a larger cell, which wasn't tried, might not hold the electron so. LAK's and HSE06's values are at r²SCAN's structure, and would differ at their own. No second code has repeated a film.", "lab_check": "Against the largest principal values at ten nuclei, of interstitial Zn in ZnSe, H in CaF₂, muonium in MgO and the radicals ZnH, GaO and InO, HSE06's median miss was 5%, with eight within 30%, which passes our bars of 15% and three quarters. r²SCAN's was 5%, and LAK's 6%. But the only Ga and In among them, in GaO and InO, were 46 and 68% too small in HSE06, 30 and 44% in r²SCAN, and 10 and 12% in LAK. We found no measured coupling of a vacancy, or in a film.", "series": "Hyperfine couplings: oxygen vacancies in amorphous In–Zn oxide (In:Zn = 1:1)", "cell": {"name": "cell 2, site 108", "atoms_with_no_defect": "In36 Zn36 O90", "side_Å": 12.77, "film's_density_g/cm³": 6.32}, "charge": "+1", "metals_about_the_vacant_site_in_the_perfect_film": "In3", "atoms_within_4_Å_of_the_defect_or_described_below,_by_their_numbers_in_this_cell,_xyz_in_Å": "the vacant site: 0.00 0.00 0.00; In 29: 0.09 0.05 1.87; In 16: -1.71 1.02 -0.49; O 98: -1.98 -0.99 -1.43; In 18: 1.57 -1.38 -1.71; O 118: 1.90 0.76 -1.80; O 153: 2.06 1.06 1.61; O 107: -1.47 -2.13 1.35; O 90: 2.54 -1.45 0.15; Zn 42: 2.24 1.91 -0.21; O 115: -0.72 2.35 -1.80; Zn 53: 0.36 1.26 -3.07; O 73: 0.23 -0.77 -3.29; O 160: 0.40 -3.15 -1.34; In 10: -1.70 -2.98 -0.69; O 94: 0.61 -1.57 3.08; O 72: -0.37 1.62 3.12; Zn 44: 2.04 -2.40 1.73; O 106: 1.20 3.44 0.54; O 151: -2.58 2.56 0.84; Zn 49: -1.75 -0.82 -3.42; O 99: -3.79 0.85 -0.84; In 21: -3.26 -1.95 2.42", "electrons": "one more than O²⁻, OH⁻, H⁻ and H₂ need", "spin's_spread": {"r²SCAN": 0.067, "LAK": 0.062, "HSE06": 0.054}, "atom_with_the_most_spin_in_its_sphere": {"r²SCAN": "In 29", "LAK": "In 29", "HSE06": "In 29"}, "nuclei,_which_are_any_H_and_the_atoms_with_the_most_spin_or_contact_density": [{"nucleus": "¹¹⁵In of atom 29", "neighbours": "O at 2.06, 2.08 and 2.23 Å; nearest metal In at 3.13 Å", "from_the_defect_Å": 1.88, "in_the_perfect_film": "O at 2.02, 2.05, 2.07 and 2.16 Å; nearest metal Zn at 3.07 Å", "moved_from_there_Å": 0.31, "spin_in_s,_p_and_d": {"r²SCAN": "0.065 0.069 0.005", "LAK": "0.072 0.079 0.002", "HSE06": "0.079 0.072 0.006"}, "isotropic_coupling_MHz": {"r²SCAN": 1940, "LAK": 2026, "HSE06": 2161}, "principal_values_MHz": {"r²SCAN": [1862, 1871, 2086], "LAK": [1941, 1951, 2185], "HSE06": [2075, 2084, 2324]}}, {"nucleus": "¹¹⁵In of atom 16", "neighbours": "O at 2.12, 2.12, 2.21 and 2.24 Å; nearest metal In at 3.13 Å", "from_the_defect_Å": 2.05, "in_the_perfect_film": "O at 2.04, 2.11, 2.13, 2.25 and 2.33 Å; nearest metal Zn at 3.27 Å", "moved_from_there_Å": 0.16, "spin_in_s,_p_and_d": {"r²SCAN": "0.041 0.051 0.010", "LAK": "0.045 0.058 0.008", "HSE06": "0.050 0.053 0.010"}, "isotropic_coupling_MHz": {"r²SCAN": 1211, "LAK": 1221, "HSE06": 1367}, "principal_values_MHz": {"r²SCAN": [1151, 1154, 1329], "LAK": [1154, 1157, 1352], "HSE06": [1300, 1303, 1497]}}, {"nucleus": "¹⁷O of atom 72", "neighbours_(and_how_many_O_each_metal_has)": "Zn at 1.93 Å (4 O), In at 2.06 Å (3 O), In at 2.17 Å (5 O)", "from_the_defect_Å": 3.54, "in_the_perfect_film": "Zn at 1.92 Å (4 O), In at 2.05 Å (4 O), In at 2.18 Å (5 O)", "moved_from_there_Å": 0.06, "spin_in_s,_p_and_d": {"r²SCAN": "0.003 0.070 0.000", "LAK": "0.003 0.070 0.000", "HSE06": "0.003 0.071 0.000"}, "isotropic_coupling_MHz": {"r²SCAN": -22.8, "HSE06": -22.9}, "principal_values_MHz": {"r²SCAN": [-9.2, -9.5, -49.7], "LAK": [-13.2, -13.6, -51.1], "HSE06": [-8.9, -9.3, -50.5]}}, {"nucleus": "¹⁷O of atom 107", "neighbours_(and_how_many_O_each_metal_has)": "Zn at 2.03 Å (4 O), In at 2.09 Å (5 O), In at 2.23 Å (6 O)", "from_the_defect_Å": 2.93, "in_the_perfect_film": "Zn at 1.98 Å (4 O), In at 2.05 Å (5 O), In at 2.16 Å (6 O)", "moved_from_there_Å": 0.27, "spin_in_s,_p_and_d": {"r²SCAN": "0.004 0.069 0.000", "LAK": "0.004 0.071 0.000", "HSE06": "0.004 0.064 0.000"}, "isotropic_coupling_MHz": {"r²SCAN": -33.2, "LAK": -37.9, "HSE06": -33.9}, "principal_values_MHz": {"r²SCAN": [-20.2, -20.4, -59.1], "LAK": [-25.1, -25.6, -62.9], "HSE06": [-21.4, -21.7, -58.6]}}, {"nucleus": "¹¹⁵In of atom 10", "neighbours": "O at 2.13, 2.14, 2.15, 2.21, 2.23 and 2.40 Å; nearest metal Zn at 3.01 Å", "from_the_defect_Å": 3.5, "in_the_perfect_film": "O at 2.12, 2.16, 2.16, 2.18, 2.22 and 2.37 Å; nearest metal Zn at 3.00 Å", "moved_from_there_Å": 0.05, "spin_in_s,_p_and_d": {"r²SCAN": "-0.001 -0.001 0.000", "LAK": "-0.001 -0.002 0.000", "HSE06": "-0.001 -0.001 0.000"}, "isotropic_coupling_MHz": {"r²SCAN": -24.4, "LAK": -29.4, "HSE06": -16.8}, "principal_values_MHz": {"r²SCAN": [-24.2, -24.5, -24.6], "LAK": [-29.2, -29.4, -29.7], "HSE06": [-16.4, -17.0, -17.1]}}, {"nucleus": "¹¹⁵In of atom 21", "neighbours": "O at 2.09, 2.14, 2.14, 2.14 and 2.25 Å; nearest metal In at 2.92 Å", "from_the_defect_Å": 4.5, "in_the_perfect_film": "O at 2.05, 2.14, 2.14, 2.14 and 2.25 Å; nearest metal In at 2.91 Å", "moved_from_there_Å": 0.06, "spin_in_s,_p_and_d": {"r²SCAN": "-0.001 0.000 0.000", "LAK": "-0.001 -0.001 0.000", "HSE06": "-0.001 0.000 0.000"}, "isotropic_coupling_MHz": {"r²SCAN": -24.2, "LAK": -27.0, "HSE06": -18.2}, "principal_values_MHz": {"r²SCAN": [-23.0, -24.7, -24.9], "LAK": [-25.7, -27.4, -27.8], "HSE06": [-17.0, -18.7, -18.8]}}], "ESR_pattern's_standard_deviation_mT": {"whole": {"r²SCAN": 235.1, "LAK": 243.2, "HSE06": 262.8}, "without_the_nucleus_that_adds_most": {"r²SCAN": 124.7, "LAK": 125.7, "HSE06": 140.6}}, "run_times": ["r²SCAN single point with spin, and hyperfine couplings, in VASP (161 atoms): 1,813 s on 16 vCPUs (AMD EPYC).", "LAK single point with spin, and hyperfine couplings, in VASP (161 atoms): 1,457 s on 16 vCPUs (Intel Xeon).", "HSE06 single point with spin, and hyperfine couplings, in VASP (161 atoms): 4,661 s on 32 vCPUs (AMD EPYC)."]}